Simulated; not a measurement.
{"formula": "SrAu2ZnGa2", "space_group": "P-3m1", "property": "Bader charges", "method": {"name": "r²SCAN, with Bader's analysis of the density", "program": "our DFT code", "known_error": "In our tests on over 100 crystals, our DFT code's and VASP's mean charges of an element differed by 0.01 e in the median, and by about 0.3 e at most, in perchlorates, where our DFT code's match a calculation with all the electrons."}, "notes": ["A Bader charge is not an oxidation state: in a salt it's usually smaller, and in an alloy it also counts how the atoms share the space.", "Our own script averages the atoms' charges, and gives any maximum of the density on a bond between two like atoms of a non-metal or metalloid to those atoms.", "Electrons between the atoms, as in an electride, count as an atom's unless the density has a maximum there.", "The values leave out spin–orbit coupling."], "values": {"mean_charges_e": {"Sr": 1.43, "Au": -1.14, "Zn": 0.45, "Ga": 0.2}, "mean_basin_volumes_Å3": {"Sr": 19.9, "Au": 26.8, "Zn": 13.7, "Ga": 18.5}}, "structure": {"cell": {"a": 4.404, "c": 7.401}, "sites": [["Sr", "1a", 0, 0, 0], ["Au", "2d", "1/3", "2/3", 0.3231], ["Zn", "1b", 0, 0, 0.5], ["Ga", "2d", "1/3", "2/3", 0.7034]], "relaxed_in": "r²SCAN", "starting_structure": "a calculated one from the Alexandria database"}, "ground_state": {"method": "r²SCAN", "program": "our DFT code", "energy_above_hull_meV_per_atom": 62, "magnetic_order": "none"}, "run_times": {"this_property": ["Our DFT code, r²SCAN single point with Bader charges (6 atoms, 847 k-points): 19 s on 4 vCPUs (AMD EPYC)."]}}